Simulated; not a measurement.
{"formula": "MgGa4", "space_group": "Imma", "property": "Bader charges", "method": {"name": "r²SCAN, with Bader's analysis of the density", "program": "our DFT code", "known_error": "In our tests on over 100 crystals, our DFT code's and VASP's mean charges of an element differed by 0.01 e in the median, and by about 0.3 e at most, in perchlorates, where our DFT code's match a calculation with all the electrons."}, "notes": ["Sites are numbered by element in the order of the structure's list, and are given only where an element's atoms differ by 0.05 e or more.", "A Bader charge is not an oxidation state: in a salt it's usually smaller, and in an alloy it also counts how the atoms share the space.", "Our own script averages the atoms' charges, and gives any maximum of the density on a bond between two like atoms of a non-metal or metalloid to those atoms.", "Electrons between the atoms, as in an electride, count as an atom's unless the density has a maximum there."], "structure": {"cell": {"a": 4.029, "b": 5.666, "c": 15.774}, "sites": [["Mg", "4e", 0, 0.25, 0.3985], ["Ga", "4a", 0, 0, 0], ["Ga", "4e", 0, 0.25, 0.595], ["Ga", "8h", 0, 0.0072, 0.8063]], "relaxed_in": "r²SCAN", "starting_structure": "a calculated one from the Alexandria database"}, "values": {"mean_charges_e": {"Mg": 1.57, "Ga": -0.39}, "charges_of_unlike_sites_e": {"Ga1": -0.5, "Ga2": -0.39, "Ga3": -0.34}, "mean_basin_volumes_Å3": {"Mg": 6.3, "Ga": 20.9}}, "ground_state": {"method": "r²SCAN", "program": "our DFT code", "energy_above_hull_meV_per_atom": 97, "magnetic_order": "none"}, "run_times": {"this_property": ["Our DFT code, r²SCAN single point with Bader charges (10 atoms, 480 k-points): 16 s on 4 vCPUs (AMD EPYC)."]}}